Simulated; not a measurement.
{"subject": "Diffusion of one Ag adatom on Si(100)-(2×1), with one Cl on each dimer atom", "series": ["Adatoms on Si(100)-(2×1), with one Cl on each dimer atom, in which the adatom changes"], "substrate": "The cell has Cl₈H₁₆Si₅₆ and one adatom, in 10.87 × 10.87 Å at 90°, and is 26.4 Å high. The slab was cut from the bulk crystal, with 7 atomic layers and an H-capped back. The lowest 2 layers and their H are held. Its lattice constants are r²SCAN+rVV10's. The clean slab was relaxed in each semilocal method, also from one random shake, which found nothing lower by over 0.02 eV.", "method": {"r²SCAN+rVV10": "Plane-wave PAW in the DFT code, with a cutoff of 510 eV (the middle of a smooth one), 2 × 2 k-points shifted off Γ, Gaussian smearing of 0.01 eV extrapolated to zero, and a dipole correction. Spin is collinear, with a free moment. Each site and saddle is converged to 0.03 eV/Å on DFT's own forces, and each saddle's DFT curvature along its path is negative or nearly zero, unless a doubt says otherwise. Forces had an SCF tolerance of 1e-6 eV an atom, which is looser than the default. Each energy had the default, and the program's search for lower electronic states.", "rev-vdW-DF2": "Converged in the same way in the same cell, with a cutoff of 510 eV. Its points began at r²SCAN+rVV10's, and it had no search of its own for other sites or paths.", "PBEsol": "Converged in the same way in the same cell, with a cutoff of 510 eV. Its points began at r²SCAN+rVV10's, and it had no search of its own for other sites or paths.", "HSE06+D3(BJ)": "Single points on r²SCAN+rVV10's structures, at 510 eV, with the search for lower electronic states. D3 has its published weights, under which its coefficients can jump along a path, so the barriers are HSE06's without it. Only each route's highest saddle was repeated.", "search": "The learned potential PET-MAD-S v1.6.0, corrected to this case's 32 r²SCAN+rVV10 points, proposed the structures. From 14 unlike places it found 3 sites and traced 3 paths between sites. Exchange with the surface's atoms isn't covered. Every energy here is DFT's, but which sites a saddle joins, and the stability of each point in other directions, rest on that corrected potential. Routes that stop at a minimum beneath the surface weren't sought.", "left_out": "The energies have no zero-point or thermal part, and no spin–orbit coupling. The cell is neutral, and the surface has no defects but those named."}, "known_errors": ["Against 87 measured barriers on flat faces, mostly of metals, r²SCAN+rVV10's median error is 26% (0.08 eV), more often too high than too low, which misses our mark of 20%. Between cases that share an adatom or a substrate and differ by over 0.1 eV, it has the right order in 169 of 186 pairs, with a mean error of 47% of the mean difference. The measurements have errors too, and those of different laboratories sometimes differ severalfold. Only 9 of them aren't on metals (Ge(001), Si(001), TiO2(110), graphene), and there the median error is 31% (0.09 eV), or 26% in PBEsol.", "Against 26 measured adsorption energies of metal atoms, nearly all on metals, r²SCAN+rVV10's median error is 26% (0.53 eV; always guessing the measured median gives 15%), and it binds too strongly in 21. That misses our mark of 10%.", "A harder search from other starts, begun on another potential, was made for 19 random cases of this sort (4 slower ones, on the less symmetric faces above all, had not ended, and may do worse). It changed 1 of 18 barriers by over 0.03 eV (+0.12 eV), and 3 more had a value in only one of the searches. Rearranged structures are only met by chance, and it met one over 0.1 eV below the usual search's lowest in 4 of those cases. In one its lowest site was 0.1 eV (3%) lower.", "Thicker or wider slabs of this sort weren't tried with an adatom."], "meanings": "An adsorption energy is from the clean slab and the free atom, and is negative where the atom binds. A barrier for hopping is the highest saddle on the lowest route that was found from the adatom's lowest site to a copy of it, less that site's energy. A structure counts as rearranged, and not as a site, if an atom of the slab has left its place, or if the adatom lies over 2 Å below where it would touch the slab from above (by covalent radii). The capping Cl isn't counted in that height, so a site may lie between the caps or under them. At a site no such Cl has come off the slab.", "doubts": ["Some of these results are doubtful; see the notes after them."], "energies_eV": {"barrier for hopping, in the easiest direction": {"r²SCAN+rVV10": 0.24, "rev-vdW-DF2": 0.156, "PBEsol": 0.152, "HSE06": 0.217}, "barrier for hopping, in any other direction": {"r²SCAN+rVV10": 0.665, "rev-vdW-DF2": 0.536, "PBEsol": 0.458, "HSE06": 0.538}, "adsorption energy": {"r²SCAN+rVV10": -1.53, "rev-vdW-DF2": -1.167, "PBEsol": -1.609, "HSE06+D3(BJ)": -1.372}}, "agreement_between_methods": ["The barrier for hopping spans 0.088 eV among these 4 methods, or 46% of their mean size.", "The adsorption energy spans 0.442 eV among these 4 methods, or 31% of their mean size.", "They agree on the sign of each energy that more than one of them gives."], "rates_per_second": {"about": "At 25, 100, 250 and 400 °C, for crossing one copy of that saddle from the site that its barrier counts from, by transition-state theory with no tunnelling or recrossing. Every method takes r²SCAN+rVV10's prefactors, which treat the adatom alone, on a held slab, as a quantum harmonic oscillator. The prefactors haven't been checked against measurements, and an error of 0.1 eV in a barrier changes a rate 49-fold at 25 °C and 5.6-fold at 400 °C.", "hopping, in the easiest direction": {"prefactor": "9.1e11, 9.1e11, 9.1e11, 9.1e11 (from vibrations of 1.4, 1.6 and 2.3 THz at the site, and 1.9 and 2.8 THz across the saddle)", "note": "The barrier is under 3 kT from 400 °C in rev-vdW-DF2 and PBEsol. The motion is then no longer by separate hops, and the rate is only a scale.", "r²SCAN+rVV10": "8.0e7, 5.2e8, 4.4e9, 1.5e10", "rev-vdW-DF2": "2.1e9, 7.1e9, 2.9e10, 6.2e10", "PBEsol": "2.4e9, 8.0e9, 3.1e10, 6.6e10", "HSE06": "1.9e8, 1.1e9, 7.4e9, 2.2e10", "fastest_over_slowest": "31, 15, 7, 4.6"}, "hopping, in any other direction": {"prefactor": "7.9e11, 7.9e11, 7.9e11, 8.0e11 (from vibrations of 1.4, 1.6 and 2.3 THz at the site, and 1.3 and 4.9 THz across the saddle)", "r²SCAN+rVV10": "4.5e0, 8.2e2, 3.1e5, 8.4e6", "rev-vdW-DF2": "6.8e2, 4.6e4, 5.4e6, 7.7e7", "PBEsol": "1.4e4, 5.1e5, 3.1e7, 3.0e8", "HSE06": "6.3e2, 4.3e4, 5.2e6, 7.5e7", "fastest_over_slowest": "3.2e3, 6.2e2, 99, 35"}}, "routes_in_r²SCAN+rVV10": {"barrier for hopping, in the easiest direction": "The route runs along the dimer rows. On the corrected potential the route has 2 moves, of 2.2 and 2.2 Å, and advances by (-2.7, -2.7) Å.", "barrier for hopping, in any other direction": "The route runs across the dimer rows. On the corrected potential the route has 2 moves, of 4.0 and 4.0 Å, and advances by (-5.4, 5.4) Å."}, "sites_and_saddles_in_r²SCAN+rVV10": {"lowest site": {"nearest_neighbours_A": "2 Si at 2.84, 4 Cl at 2.86, 1 Si at 3.31, 4 Si at 3.40", "height_over_the_clean_slab's_outermost_atom_A": -1.14, "most_displaced_atom_of_the_slab": "Cl, by 0.10 Å", "adatom's_Bader_charge_e": 0.47, "adatom's_Hirshfeld_moment_muB": 0.0, "atoms_around_the_adatom_A": "Ag 0.00 0.00 0.00; Si 1.41 -1.41 -2.02; Si -1.41 1.41 -2.02; Cl 2.65 0.02 1.08; Cl -0.02 -2.65 1.08; Cl 0.02 2.65 1.08; Cl -2.65 -0.02 1.08; Si 0.00 0.00 -3.31; Si 3.25 -0.50 -0.87; Si 0.50 -3.25 -0.87; Si -3.25 0.50 -0.87; Si -0.50 3.25 -0.87"}, "saddle of the hop in the easiest direction": {"energy_over_the_lowest_site_eV": 0.24, "nearest_neighbours_A": "2 Si at 2.75, 2 Si at 2.78, 1 Si at 2.89, 2 Cl at 2.96", "height_over_the_clean_slab's_outermost_atom_A": -1.92, "most_displaced_atom_of_the_slab": "Cl, by 0.21 Å", "adatom's_Bader_charge_e": 0.18, "adatom's_Hirshfeld_moment_muB": 0.2, "cell's_moment_muB": 1.0, "highest_filled_and_lowest_empty_level_at_the_sampled_k_points_from_the_vacuum_eV": {"r²SCAN+rVV10": [-4.77, -4.62], "HSE06+D3(BJ)": [-4.82, -4.51]}, "adatom's_rough_share_of_the_motion_along_the_path": 0.94, "atoms_around_the_adatom_A": "Ag 0.00 0.00 0.00; Si -0.41 2.43 -1.21; Si 2.43 -0.41 -1.21; Si -2.28 1.58 -0.01; Si 1.58 -2.28 -0.01; Si 1.04 1.04 -2.49; Cl 1.15 -1.86 2.00; Cl -1.86 1.15 2.00; Si -3.13 -0.26 -1.21; Si -0.26 -3.13 -1.21; Si -1.68 -1.68 -2.44; Si -0.33 -0.33 -3.87"}, "saddle of the hop in another direction": {"energy_over_the_lowest_site_eV": 0.665, "nearest_neighbours_A": "2 Cl at 2.47, 2 Si at 2.72, 1 Si at 2.74", "height_over_the_clean_slab's_outermost_atom_A": -0.36, "most_displaced_atom_of_the_slab": "Cl, by 0.52 Å", "adatom's_Hirshfeld_moment_muB": 0.0, "adatom's_rough_share_of_the_motion_along_the_path": 0.96, "atoms_around_the_adatom_A": "Ag 0.00 0.00 0.00; Cl 1.84 1.60 0.34; Cl -1.61 -1.84 0.34; Si 1.07 1.83 -1.70; Si -1.83 -1.07 -1.70; Si 0.11 -0.11 -2.73; Si -0.69 3.44 -1.62; Si -3.45 0.69 -1.62; Cl -1.14 3.88 0.36; Cl -3.89 1.14 0.36"}, "other site 1": {"energy_over_the_lowest_site_eV": 0.22, "nearest_neighbours_A": "2 Si at 2.74, 1 Si at 2.91, 1 Si at 2.92, 2 Si at 2.94, 2 Si at 2.96, 1 Cl at 3.08, 1 Cl at 3.09", "height_over_the_clean_slab's_outermost_atom_A": -2.17, "most_displaced_atom_of_the_slab": "Cl, by 0.20 Å", "adatom's_Bader_charge_e": 0.15, "adatom's_Hirshfeld_moment_muB": 0.19, "cell's_moment_muB": 1.0, "highest_filled_and_lowest_empty_level_at_the_sampled_k_points_from_the_vacuum_eV": {"r²SCAN+rVV10": [-4.82, -4.66]}, "atoms_around_the_adatom_A": "Ag 0.00 0.00 0.00; Si 1.92 -1.94 0.26; Si -1.94 1.92 0.26; Si 1.35 1.35 -2.20; Si -1.36 -1.36 -2.20; Si 2.78 -0.08 -0.95; Si -0.08 2.79 -0.95; Si 0.07 -2.80 -0.95; Si -2.80 0.07 -0.95; Cl -1.50 1.48 2.25; Cl 1.48 -1.50 2.25; Si -0.01 -0.01 -3.61"}}, "clean_surface": {"band_edges_on_a_Γ_centred_2x2_mesh_from_the_vacuum_eV": {"r²SCAN+rVV10": [-6.15, -4.9], "HSE06+D3(BJ)": [-6.49, -4.8]}, "the_same_at_the_k_points_of_the_adatom's_runs,_which_can_miss_the_edges": {"r²SCAN+rVV10": [-6.22, -4.71], "HSE06+D3(BJ)": [-6.55, -4.6]}}, "free_atom": {"moment_muB": {"r²SCAN+rVV10": 1.0, "rev-vdW-DF2": 1.0, "PBEsol": 1.0, "HSE06+D3(BJ)": 1.0}}, "notes_on_the_results": {"doubts": ["In r²SCAN+rVV10 the lowest site and saddle of the hop in another direction have partly filled or nearly touching levels, so the energy and moment there may depend on the cell and the k-mesh, and no polaron was sought.", "In HSE06+D3(BJ) the lowest site and saddle of the hop in another direction have partly filled or nearly touching levels, so the energy and moment there may depend on the cell and the k-mesh, and no polaron was sought."]}, "run_times": ["r²SCAN+rVV10 relaxation of a clean slab (80 atoms): 61 s on 16 vCPUs (AMD EPYC).", "search for sites and paths on the learned potential PET-MAD-S v1.6.0 (81 atoms): 168 s on 8 vCPUs (AMD EPYC).", "r²SCAN+rVV10 single points that steer the search in the DFT code, 8 runs (81 atoms): 37 to 207 s each on 16 vCPUs (AMD EPYC, AMD EPYC 9755, Intel Xeon, Intel Xeon 6975P-C).", "search for sites and paths on the learned potential PET-MAD-S v1.6.0, corrected to the DFT points so far, 4 runs (81 atoms): 174 to 273 s each on 8 vCPUs (AMD EPYC).", "r²SCAN+rVV10 points that settle a minimum, and its search for lower states, in the DFT code, 2 runs (81 atoms): 191 to 323 s each on 16 vCPUs (Intel Xeon).", "r²SCAN+rVV10 points that settle a saddle, and its search for lower states, in the DFT code, 4 runs (81 atoms): 135 to 337 s each on 16 vCPUs (AMD EPYC, Intel Xeon, Intel Xeon 6975P-C).", "r²SCAN+rVV10 single point of a clean slab, with the search for lower states, in the DFT code (80 atoms): 48 s on 16 vCPUs (AMD EPYC).", "r²SCAN+rVV10 states of a free atom in the DFT code (1 atoms): 31 s on 8 vCPUs (AMD EPYC).", "r²SCAN+rVV10 single point of a clean slab, for its band edges, in the DFT code (80 atoms): 9 s on one H200.", "r²SCAN+rVV10 single points for the adatom's vibrations in the DFT code, 3 runs (81 atoms): 112 to 374 s each on 16 vCPUs (Intel Xeon).", "rev-vdW-DF2 relaxation of a clean slab, 2 runs (80 atoms): 29 to 65 s each on 16 vCPUs (AMD EPYC).", "rev-vdW-DF2 single point of a clean slab, with the search for lower states, in the DFT code (80 atoms): 61 s on 16 vCPUs (AMD EPYC).", "rev-vdW-DF2 states of a free atom in the DFT code (1 atoms): 23 s on 8 vCPUs (AMD EPYC).", "rev-vdW-DF2 points that settle a minimum, and its search for lower states, in the DFT code, 2 runs (81 atoms): 188 to 206 s each on 16 vCPUs (Intel Xeon 6975P-C, Intel Xeon Platinum 8488C).", "rev-vdW-DF2 points that settle a saddle, and its search for lower states, in the DFT code, 2 runs (81 atoms): 381 to 549 s each on 16 vCPUs (Intel Xeon, Intel Xeon 6975P-C).", "PBEsol relaxation of a clean slab, 2 runs (80 atoms): 17 to 48 s each on 16 vCPUs (AMD EPYC).", "PBEsol single point of a clean slab, with the search for lower states, in the DFT code (80 atoms): 51 s on 16 vCPUs (AMD EPYC).", "PBEsol states of a free atom in the DFT code (1 atoms): 12 s on 8 vCPUs (AMD EPYC).", "PBEsol points that settle a minimum, and its search for lower states, in the DFT code, 2 runs (81 atoms): 101 to 104 s each on 16 vCPUs (AMD EPYC).", "PBEsol points that settle a saddle, and its search for lower states, in the DFT code, 2 runs (81 atoms): 164 to 171 s each on 16 vCPUs (AMD EPYC, Intel Xeon 6975P-C).", "HSE06+D3(BJ) single point of a clean slab, with the search for lower states, in the DFT code (80 atoms): 27 s on one H200.", "HSE06+D3(BJ) states of a free atom in the DFT code (1 atoms): 24 s on 8 vCPUs (AMD EPYC).", "HSE06+D3(BJ) single point of a clean slab, for its band edges, in the DFT code (80 atoms): 8 s on one H200.", "HSE06+D3(BJ) single points, with the search for lower states, in the DFT code (81 atoms): 66 s on one H100."]}